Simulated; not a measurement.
{"formula": "PuHCl6", "space_group": "C2/c", "property": "band gap", "method": {"name": "HSE06, without phonons or spin–orbit coupling", "program": "dft", "known_error": "We have no test on such magnets, and in our tests on four magnetic dioxides of actinides HSE06 missed the measured gap by 0.3 eV on average."}, "notes": ["Spin–orbit coupling, which is left out, splits a partly filled f shell, and may change this gap markedly.", "Coordinates of k are in the reciprocal axes of the conventional cell.", "The remaining notes are on the crystal's structure and ground state.", "A partly filled 5f shell has several states in r²SCAN, and a calculation can end in one that is up to 0.1 eV per atom above the lowest, with another gap and another ranking of the magnetic orders.", "r²SCAN puts the filled 5f levels of plutonium too high and the empty ones too low, so the real gap may be much wider than r²SCAN's, as it was by 1.5 to 2 eV in our tests of three dioxides.", "r²SCAN+rVV10 can choose the wrong magnetic order, or give one to a crystal that really has none."], "caution": "The crystal's structure or ground state is in some doubt; see the notes after the results.", "structure": {"cell": {"a": 10.114, "b": 8.893, "c": 10.029, "beta": 95.36}, "sites": [["Pu", "4c", 0.25, 0.25, 0], ["H", "4e", 0, 0.7075, 0.25], ["Cl", "8f", 0.0361, 0.3233, 0.08], ["Cl", "8f", 0.1533, 0.2939, 0.7478], ["Cl", "8f", 0.1761, 0.0129, 0.4888]], "relaxed_in": "r²SCAN+rVV10", "starting_structure": "a calculated one from the Alexandria database"}, "values": {"band_gap_eV": 2.06, "gap_type": "direct", "valence_top_at": "zone-boundary point k = (1, 0, 0)", "conduction_bottom_at": "zone-boundary point k = (1, 0, 0)", "least_direct_gap_eV": 2.06, "band_gap_with_spin_orbit_eV": null}, "ground_state": {"method": "r²SCAN+rVV10", "program": "dft", "energy_above_hull_meV_per_atom": 112, "band_gap_eV": 1.11, "band_gap_with_spin_orbit_eV": 1.1, "magnetic_order": "ferromagnetic", "kind_of_order_is_decided_in_this_method": false}, "notes_on_the_results": {"notes": ["Both edges belong to the majority spin.", "The conduction bands are as low at the zone-boundary point k = (0.5, 0.5, −0.5), to within 0.01 eV.", "HSE06 with spin–orbit coupling isn't set up here for magnets. The change that the coupling makes in r²SCAN+rVV10 would leave a gap of 2.04 eV, but what it does to this partly filled shell there needn't hold in HSE06.", "The remaining notes are on the crystal's structure and ground state.", "The crystal's relaxation moved far from the starting structure.", "The ground state's moments on plutonium are the spins alone, without the orbital moments that spin–orbit coupling brings. The real moments on plutonium, and their order, may be quite different, or they may vanish.", "The magnetic order is undecided, since the lowest states are too close to rank with confidence."]}, "run_times": {"this_property": ["HSE06 single point with band energies (16 atoms, 16 k-points, bands at 3 k-points, spin-polarised): 12 min on 16 vCPUs (Intel Xeon).", "PBEsol+U single point, 2 runs (16 atoms, 9 k-points, spin-polarised): 19 to 26 s each on 4 vCPUs (Intel Xeon).", "PBEsol+U search for the lowest filling of the orbitals (16 atoms, 9 k-points, spin-polarised, light settings): 61 s on 4 vCPUs (Intel Xeon).", "HSE06 single point, with its SCF unconverged, 2 runs (16 atoms, 16 k-points, spin-polarised): 87 s to 2.4 min each on 16 vCPUs (Intel Xeon).", "Together these used 4.3 vCPU-hours."]}}